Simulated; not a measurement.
{"formula": "Ca(H2PO4)2·H2O", "space_group": "P-1", "property": "infrared spectrum", "method": {"name": "r²SCAN+rVV10, from the harmonic vibrations at Γ and the Born charges, with the response to a field in r²SCAN", "program": "dft", "known_error": "In our tests of r²SCAN on 200 measured infrared and Raman lines of 41 crystals, half of the frequencies were within 1.6% and nine in ten within 7%, soft ones worst, but no intensity was compared with a measurement."}, "notes": ["By symmetry, the optical modes are 54Ag, seen in Raman spectra alone; and 51Au, seen in infrared spectra alone.", "Only a few kinds of bond are examined in naming a mode's motion, so it may also stretch others.", "The lines are at their harmonic, transverse frequencies. Stability away from Γ wasn't calculated. Intensities are areas, averaged over directions and for a mole of the formula as it's written. A relative one has the largest as 100, and is null where symmetry forbids the line. Only the main shares of the kinetic energy are given.", "The remaining notes are on the crystal's structure and ground state.", "The gap in r²SCAN+rVV10 is typically 20 to 30% too narrow, by our tests."], "caution": "Some of these results are doubtful; see the notes after them.", "values": {"infrared_active_lines": 51, "strongest_line_cm-1": 2811, "its_intensity_km_per_mol": 3855, "total_intensity_km_per_mol": 21478, "highest_polar_longitudinal_frequency_cm-1": 3583, "lines": [{"frequency_cm-1": 49, "symmetry": "Ag", "relative_intensity": null, "raman_active": true, "kinetic_energy": "O 92%", "motion": "turns H₂PO₄ groups"}, {"frequency_cm-1": 72, "symmetry": "Au", "relative_intensity": 0, "raman_active": false, "kinetic_energy": "O 71%, P 17%", "motion": "shifts H₂PO₄ groups"}, {"frequency_cm-1": 88, "symmetry": "Au", "relative_intensity": 0, "raman_active": false, "kinetic_energy": "O 77%"}, {"frequency_cm-1": 88, "symmetry": "Ag", "relative_intensity": null, "raman_active": true, "kinetic_energy": "O 73%, P 19%", "motion": "shifts H₂PO₄ groups"}, {"frequency_cm-1": 96, "symmetry": "Au", "relative_intensity": 0, "raman_active": false, "kinetic_energy": "O 79%"}, {"frequency_cm-1": 109, "symmetry": "Ag", "relative_intensity": null, "raman_active": true, "kinetic_energy": "O 80%, P 15%"}, {"frequency_cm-1": 120, "symmetry": "Au", "relative_intensity": 0, "raman_active": false, "kinetic_energy": "O 70%, P 21%", "motion": "shifts H₂PO₄ groups"}, {"frequency_cm-1": 123, "symmetry": "Ag", "relative_intensity": null, "raman_active": true, "kinetic_energy": "O 84%", "motion": "turns H₂PO₄ groups"}, {"frequency_cm-1": 125, "symmetry": "Ag", "relative_intensity": null, "raman_active": true, "kinetic_energy": "O 87%", "motion": "turns H₂PO₄ groups"}, {"frequency_cm-1": 132, "symmetry": "Ag", "relative_intensity": null, "raman_active": true, "kinetic_energy": "O 65%, P 18%"}, {"frequency_cm-1": 136, "symmetry": "Ag", "relative_intensity": null, "raman_active": true, "kinetic_energy": "O 67%, P 28%", "motion": "shifts H₂PO₄ groups"}, {"frequency_cm-1": 144, "symmetry": "Au", "relative_intensity": 0, "raman_active": false, "kinetic_energy": "O 77%, P 18%"}, {"frequency_cm-1": 147, "symmetry": "Ag", "relative_intensity": null, "raman_active": true, "kinetic_energy": "O 52%, Ca 32%"}, {"frequency_cm-1": 151, "symmetry": "Ag", "relative_intensity": null, "raman_active": true, "kinetic_energy": "O 87%", "motion": "turns H₂PO₄ groups"}, {"frequency_cm-1": 155, "symmetry": "Au", "relative_intensity": 0, "raman_active": false, "kinetic_energy": "O 86%", "motion": "turns H₂PO₄ groups"}, {"frequency_cm-1": 161, "symmetry": "Ag", "relative_intensity": null, "raman_active": true, "kinetic_energy": "O 73%"}, {"frequency_cm-1": 178, "symmetry": "Ag", "relative_intensity": null, "raman_active": true, "kinetic_energy": "O 53%, Ca 34%"}, {"frequency_cm-1": 181, "symmetry": "Au", "relative_intensity": 2, "raman_active": false, "kinetic_energy": "O 88%", "motion": "turns H₂PO₄ groups"}, {"frequency_cm-1": 192, "symmetry": "Ag", "relative_intensity": null, "raman_active": true, "kinetic_energy": "O 63%, Ca 23%"}, {"frequency_cm-1": 204, "symmetry": "Au", "relative_intensity": 2, "raman_active": false, "kinetic_energy": "O 71%, Ca 19%"}, {"frequency_cm-1": 211, "symmetry": "Au", "relative_intensity": 0, "raman_active": false, "kinetic_energy": "O 90%", "motion": "turns H₂PO₄ groups"}, {"frequency_cm-1": 222, "symmetry": "Au", "relative_intensity": 4, "raman_active": false, "kinetic_energy": "O 54%, Ca 41%"}, {"frequency_cm-1": 223, "symmetry": "Ag", "relative_intensity": null, "raman_active": true, "kinetic_energy": "O 68%, Ca 17%"}, {"frequency_cm-1": 229, "symmetry": "Ag", "relative_intensity": null, "raman_active": true, "kinetic_energy": "O 45%, Ca 42%"}, {"frequency_cm-1": 232, "symmetry": "Au", "relative_intensity": 5, "raman_active": false, "kinetic_energy": "Ca 57%, O 38%"}, {"frequency_cm-1": 237, "symmetry": "Au", "relative_intensity": 2, "raman_active": false, "kinetic_energy": "O 83%"}, {"frequency_cm-1": 250, "symmetry": "Au", "relative_intensity": 2, "raman_active": false, "kinetic_energy": "O 63%, Ca 24%"}, {"frequency_cm-1": 251, "symmetry": "Ag", "relative_intensity": null, "raman_active": true, "kinetic_energy": "O 69%"}, {"frequency_cm-1": 262, "symmetry": "Ag", "relative_intensity": null, "raman_active": true, "kinetic_energy": "O 58%, Ca 28%"}, {"frequency_cm-1": 271, "symmetry": "Ag", "relative_intensity": null, "raman_active": true, "kinetic_energy": "O 57%, Ca 34%"}, {"frequency_cm-1": 280, "symmetry": "Au", "relative_intensity": 0, "raman_active": false, "kinetic_energy": "O 67%, Ca 23%"}, {"frequency_cm-1": 298, "symmetry": "Ag", "relative_intensity": null, "raman_active": true, "kinetic_energy": "O 73%, Ca 17%", "motion": "shifts H₂O groups"}, {"frequency_cm-1": 311, "symmetry": "Au", "relative_intensity": 0, "raman_active": false, "kinetic_energy": "O 64%, Ca 24%"}, {"frequency_cm-1": 334, "symmetry": "Ag", "relative_intensity": null, "raman_active": true, "kinetic_energy": "O 92%", "motion": "bends H₂PO₄ groups"}, {"frequency_cm-1": 343, "symmetry": "Au", "relative_intensity": 0, "raman_active": false, "kinetic_energy": "O 95%", "motion": "bends H₂PO₄ groups"}, {"frequency_cm-1": 354, "symmetry": "Au", "relative_intensity": 0, "raman_active": false, "kinetic_energy": "O 91%", "motion": "bends H₂PO₄ groups"}, {"frequency_cm-1": 360, "symmetry": "Ag", "relative_intensity": null, "raman_active": true, "kinetic_energy": "O 91%", "motion": "bends H₂PO₄ groups"}, {"frequency_cm-1": 394, "symmetry": "Ag", "relative_intensity": null, "raman_active": true, "kinetic_energy": "O 90%", "motion": "bends H₂PO₄ groups"}, {"frequency_cm-1": 401, "symmetry": "Au", "relative_intensity": 3, "raman_active": false, "kinetic_energy": "O 90%", "motion": "bends H₂PO₄ groups"}, {"frequency_cm-1": 430, "symmetry": "Ag", "relative_intensity": null, "raman_active": true, "kinetic_energy": "O 89%", "motion": "bends H₂PO₄ groups"}, {"frequency_cm-1": 453, "symmetry": "Au", "relative_intensity": 0, "raman_active": false, "kinetic_energy": "O 85%", "motion": "bends H₂PO₄ groups"}, {"frequency_cm-1": 481, "symmetry": "Ag", "relative_intensity": null, "raman_active": true, "kinetic_energy": "O 67%, P 24%", "motion": "bends H₂PO₄ groups"}, {"frequency_cm-1": 487, "symmetry": "Au", "relative_intensity": 9, "raman_active": false, "kinetic_energy": "O 71%, P 21%", "motion": "bends H₂PO₄ groups"}, {"frequency_cm-1": 492, "symmetry": "Au", "relative_intensity": 8, "raman_active": false, "kinetic_energy": "O 76%, P 22%", "motion": "bends H₂PO₄ groups"}, {"frequency_cm-1": 498, "symmetry": "Ag", "relative_intensity": null, "raman_active": true, "kinetic_energy": "O 71%, P 18%", "motion": "bends H₂PO₄ groups"}, {"frequency_cm-1": 515, "symmetry": "Au", "relative_intensity": 6, "raman_active": false, "kinetic_energy": "O 76%, P 19%", "motion": "bends H₂PO₄ groups"}, {"frequency_cm-1": 516, "symmetry": "Ag", "relative_intensity": null, "raman_active": true, "kinetic_energy": "O 73%, P 22%", "motion": "bends H₂PO₄ groups"}, {"frequency_cm-1": 527, "symmetry": "Ag", "relative_intensity": null, "raman_active": true, "kinetic_energy": "O 75%, P 16%", "motion": "bends H₂PO₄ groups"}, {"frequency_cm-1": 530, "symmetry": "Ag", "relative_intensity": null, "raman_active": true, "kinetic_energy": "O 78%, P 15%", "motion": "bends H₂PO₄ groups"}, {"frequency_cm-1": 535, "symmetry": "Au", "relative_intensity": 3, "raman_active": false, "kinetic_energy": "O 64%, P 19%, H 16%", "motion": "bends H₂PO₄ groups"}, {"frequency_cm-1": 549, "symmetry": "Au", "relative_intensity": 0, "raman_active": false, "kinetic_energy": "O 68%, P 17%", "motion": "bends H₂PO₄ groups"}, {"frequency_cm-1": 568, "symmetry": "Au", "relative_intensity": 3, "raman_active": false, "kinetic_energy": "O 62%, P 26%", "motion": "bends H₂PO₄ groups"}, {"frequency_cm-1": 573, "symmetry": "Ag", "relative_intensity": null, "raman_active": true, "kinetic_energy": "H 60%, O 27%", "motion": "turns H₂O groups"}, {"frequency_cm-1": 582, "symmetry": "Au", "relative_intensity": 0, "raman_active": false, "kinetic_energy": "H 73%, O 19%", "motion": "turns H₂O groups"}, {"frequency_cm-1": 582, "symmetry": "Ag", "relative_intensity": null, "raman_active": true, "kinetic_energy": "O 50%, H 33%, P 16%", "motion": "bends H₂PO₄ groups"}, {"frequency_cm-1": 622, "symmetry": "Ag", "relative_intensity": null, "raman_active": true, "kinetic_energy": "H 88%"}, {"frequency_cm-1": 641, "symmetry": "Au", "relative_intensity": 0, "raman_active": false, "kinetic_energy": "H 85%", "motion": "turns H₂O groups"}, {"frequency_cm-1": 666, "symmetry": "Ag", "relative_intensity": null, "raman_active": true, "kinetic_energy": "H 84%, O 15%", "motion": "bends H₂PO₄ groups"}, {"frequency_cm-1": 666, "symmetry": "Au", "relative_intensity": 0, "raman_active": false, "kinetic_energy": "H 87%", "motion": "bends H₂PO₄ groups"}, {"frequency_cm-1": 721, "symmetry": "Ag", "relative_intensity": null, "raman_active": true, "kinetic_energy": "H 90%", "motion": "turns H₂O groups"}, {"frequency_cm-1": 733, "symmetry": "Au", "relative_intensity": 11, "raman_active": false, "kinetic_energy": "H 88%"}, {"frequency_cm-1": 804, "symmetry": "Ag", "relative_intensity": null, "raman_active": true, "kinetic_energy": "H 92%", "motion": "bends H₂PO₄ groups"}, {"frequency_cm-1": 809, "symmetry": "Au", "relative_intensity": 8, "raman_active": false, "kinetic_energy": "H 88%", "motion": "bends H₂PO₄ groups"}, {"frequency_cm-1": 882, "symmetry": "Au", "relative_intensity": 2, "raman_active": false, "kinetic_energy": "O 78%, H 16%", "motion": "stretches P–O symmetrically"}, {"frequency_cm-1": 892, "symmetry": "Au", "relative_intensity": 3, "raman_active": false, "kinetic_energy": "O 79%", "motion": "stretches P–O symmetrically"}, {"frequency_cm-1": 900, "symmetry": "Ag", "relative_intensity": null, "raman_active": true, "kinetic_energy": "O 84%", "motion": "stretches P–O symmetrically"}, {"frequency_cm-1": 908, "symmetry": "Ag", "relative_intensity": null, "raman_active": true, "kinetic_energy": "O 80%, H 16%", "motion": "stretches P–O symmetrically"}, {"frequency_cm-1": 928, "symmetry": "Ag", "relative_intensity": null, "raman_active": true, "kinetic_energy": "H 52%, O 31%, P 16%"}, {"frequency_cm-1": 935, "symmetry": "Au", "relative_intensity": 2, "raman_active": false, "kinetic_energy": "H 63%, O 26%", "motion": "bends H₂PO₄ groups"}, {"frequency_cm-1": 957, "symmetry": "Au", "relative_intensity": 8, "raman_active": false, "kinetic_energy": "O 53%, P 32%, H 15%", "motion": "stretches P–O antisymmetrically"}, {"frequency_cm-1": 959, "symmetry": "Ag", "relative_intensity": null, "raman_active": true, "kinetic_energy": "O 44%, P 29%, H 27%", "motion": "stretches P–O antisymmetrically"}, {"frequency_cm-1": 966, "symmetry": "Au", "relative_intensity": 22, "raman_active": false, "kinetic_energy": "H 59%, O 27%"}, {"frequency_cm-1": 970, "symmetry": "Ag", "relative_intensity": null, "raman_active": true, "kinetic_energy": "O 39%, H 37%, P 25%", "motion": "stretches P–O antisymmetrically"}, {"frequency_cm-1": 983, "symmetry": "Ag", "relative_intensity": null, "raman_active": true, "kinetic_energy": "H 61%, O 27%"}, {"frequency_cm-1": 1002, "symmetry": "Au", "relative_intensity": 4, "raman_active": false, "kinetic_energy": "H 44%, O 35%, P 22%"}, {"frequency_cm-1": 1013, "symmetry": "Ag", "relative_intensity": null, "raman_active": true, "kinetic_energy": "O 58%, P 36%", "motion": "stretches P–O"}, {"frequency_cm-1": 1081, "symmetry": "Au", "relative_intensity": 10, "raman_active": false, "kinetic_energy": "O 60%, P 36%", "motion": "stretches P–O"}, {"frequency_cm-1": 1086, "symmetry": "Au", "relative_intensity": 36, "raman_active": false, "kinetic_energy": "O 65%, P 31%", "motion": "stretches P–O"}, {"frequency_cm-1": 1115, "symmetry": "Ag", "relative_intensity": null, "raman_active": true, "kinetic_energy": "O 70%, P 29%", "motion": "stretches P–O symmetrically"}, {"frequency_cm-1": 1146, "symmetry": "Au", "relative_intensity": 2, "raman_active": false, "kinetic_energy": "O 50%, P 28%, H 22%", "motion": "stretches P–O"}, {"frequency_cm-1": 1160, "symmetry": "Au", "relative_intensity": 3, "raman_active": false, "kinetic_energy": "H 77%", "motion": "bends H₂PO₄ groups"}, {"frequency_cm-1": 1170, "symmetry": "Ag", "relative_intensity": null, "raman_active": true, "kinetic_energy": "O 55%, P 35%", "motion": "stretches P–O antisymmetrically"}, {"frequency_cm-1": 1184, "symmetry": "Au", "relative_intensity": 14, "raman_active": false, "kinetic_energy": "O 47%, P 31%, H 22%", "motion": "stretches P–O antisymmetrically"}, {"frequency_cm-1": 1195, "symmetry": "Ag", "relative_intensity": null, "raman_active": true, "kinetic_energy": "O 49%, P 29%, H 22%", "motion": "stretches P–O antisymmetrically"}, {"frequency_cm-1": 1220, "symmetry": "Ag", "relative_intensity": null, "raman_active": true, "kinetic_energy": "H 88%", "motion": "bends H₂PO₄ groups"}, {"frequency_cm-1": 1262, "symmetry": "Ag", "relative_intensity": null, "raman_active": true, "kinetic_energy": "H 71%, P 15%", "motion": "bends H₂PO₄ groups"}, {"frequency_cm-1": 1266, "symmetry": "Au", "relative_intensity": 9, "raman_active": false, "kinetic_energy": "H 73%", "motion": "bends H₂PO₄ groups"}, {"frequency_cm-1": 1273, "symmetry": "Au", "relative_intensity": 0, "raman_active": false, "kinetic_energy": "H 90%", "motion": "bends H₂PO₄ groups"}, {"frequency_cm-1": 1282, "symmetry": "Ag", "relative_intensity": null, "raman_active": true, "kinetic_energy": "H 93%", "motion": "bends H₂PO₄ groups"}, {"frequency_cm-1": 1290, "symmetry": "Au", "relative_intensity": 11, "raman_active": false, "kinetic_energy": "H 86%", "motion": "bends H₂PO₄ groups"}, {"frequency_cm-1": 1328, "symmetry": "Ag", "relative_intensity": null, "raman_active": true, "kinetic_energy": "H 89%", "motion": "bends H₂PO₄ groups"}, {"frequency_cm-1": 1680, "symmetry": "Au", "relative_intensity": 5, "raman_active": false, "kinetic_energy": "H 93%", "motion": "bends H₂O groups"}, {"frequency_cm-1": 1689, "symmetry": "Ag", "relative_intensity": null, "raman_active": true, "kinetic_energy": "H 93%", "motion": "bends H₂O groups"}, {"frequency_cm-1": 2811, "symmetry": "Au", "relative_intensity": 100, "raman_active": false, "kinetic_energy": "H 93%", "motion": "stretches O–H"}, {"frequency_cm-1": 2826, "symmetry": "Ag", "relative_intensity": null, "raman_active": true, "kinetic_energy": "H 93%", "motion": "stretches O–H"}, {"frequency_cm-1": 2954, "symmetry": "Au", "relative_intensity": 74, "raman_active": false, "kinetic_energy": "H 93%", "motion": "stretches O–H"}, {"frequency_cm-1": 2975, "symmetry": "Ag", "relative_intensity": null, "raman_active": true, "kinetic_energy": "H 93%", "motion": "stretches O–H"}, {"frequency_cm-1": 3020, "symmetry": "Ag", "relative_intensity": null, "raman_active": true, "kinetic_energy": "H 93%", "motion": "stretches O–H"}, {"frequency_cm-1": 3022, "symmetry": "Au", "relative_intensity": 53, "raman_active": false, "kinetic_energy": "H 93%", "motion": "stretches O–H"}, {"frequency_cm-1": 3110, "symmetry": "Ag", "relative_intensity": null, "raman_active": true, "kinetic_energy": "H 93%", "motion": "stretches O–H"}, {"frequency_cm-1": 3243, "symmetry": "Au", "relative_intensity": 70, "raman_active": false, "kinetic_energy": "H 94%", "motion": "stretches O–H"}, {"frequency_cm-1": 3399, "symmetry": "Au", "relative_intensity": 36, "raman_active": false, "kinetic_energy": "H 94%", "motion": "stretches O–H"}, {"frequency_cm-1": 3401, "symmetry": "Ag", "relative_intensity": null, "raman_active": true, "kinetic_energy": "H 94%", "motion": "stretches O–H"}, {"frequency_cm-1": 3570, "symmetry": "Au", "relative_intensity": 17, "raman_active": false, "kinetic_energy": "H 95%", "motion": "stretches O–H"}, {"frequency_cm-1": 3573, "symmetry": "Ag", "relative_intensity": null, "raman_active": true, "kinetic_energy": "H 95%", "motion": "stretches O–H"}]}, "structure": {"cell": {"a": 5.582, "b": 6.139, "c": 11.851, "alpha": 93.12, "beta": 96.38, "gamma": 114.05}, "sites": [["Ca", "2i", 0.0388, 0.2746, 0.1035], ["H", "2i", 0.0462, 0.2147, 0.4922], ["H", "2i", 0.0494, 0.639, 0.3079], ["H", "2i", 0.1611, 0.618, 0.6948], ["H", "2i", 0.3105, 0.4338, 0.7927], ["H", "2i", 0.3416, 0.7928, 0.522], ["H", "2i", 0.4363, 0.0452, 0.1954], ["P", "2i", 0.2708, 0.1136, 0.3738], ["P", "2i", 0.4692, 0.2226, 0.902], ["O", "2i", 0.0698, 0.5015, 0.7458], ["O", "2i", 0.1504, 0.2763, 0.4288], ["O", "2i", 0.1735, 0.8716, 0.4216], ["O", "2i", 0.2143, 0.0984, 0.2456], ["O", "2i", 0.2384, 0.1593, 0.9671], ["O", "2i", 0.253, 0.6718, 0.0348], ["O", "2i", 0.4061, 0.9779, 0.8281], ["O", "2i", 0.4178, 0.7538, 0.594], ["O", "2i", 0.4787, 0.4153, 0.817]], "relaxed_in": "r²SCAN+rVV10", "starting_structure": "a measured one from the Crystallography Open Database"}, "ground_state": {"method": "r²SCAN+rVV10", "program": "dft", "energy_above_hull_meV_per_atom": 0, "magnetic_order": "none"}, "notes_on_the_results": {"notes": ["The Born charges, as means over directions and each element's atoms, are 2.45 for Ca, 0.72 for H, 3.24 for P and −1.47 for O. A line's dipole needn't follow from the mean Born charges, since their principal values run from 0.28 to 1.85 for H and from −2.36 to −0.75 for O.", "A proton lies in a short hydrogen bond, which harmonic vibrations describe poorly."]}, "run_times": {"this_property": ["r²SCAN+rVV10 finite-difference Γ-point phonons with their ground state (36 atoms, 30 k-points): 9.4 min on 16 vCPUs (Intel Xeon).", "r²SCAN DFPT permittivity and Born charges with their ground state (36 atoms, 30 k-points, further k-points of its own for the field's response): 22 s on 16 vCPUs (Intel Xeon).", "Together these used 2.6 vCPU-hours."]}}